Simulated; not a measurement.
{"formula": "La2SiO5", "space_group": "P2_1/c", "property": "refractive index and optical absorption", "method": {"name": "r²SCAN by independent particles, moved to HSE06's gap, without excitons, local fields, phonons or spin–orbit coupling", "program": "dft", "known_error": "In our tests on 54 crystals with direct gaps over 1.2 eV, it missed the refractive index measured below the gap by 3% on average, while Abbe numbers were about a quarter too high, and absorption near the edge was often only half the measured."}, "notes": ["r²SCAN misplaces the f levels of La, so the transitions from or to them are unreliable.", "The onsets share the error of HSE06's gap. In our tests on 19 crystals other than halides to which it gave over 6 eV, HSE06 missed the measured gap, mostly an edge of absorption, by 0.65 eV on average, and was usually too narrow.", "The remaining notes are on the crystal's structure and ground state.", "A crystal with this formula and space group has been made, but this one began from another, predicted structure, and needn't have the same arrangement of atoms.", "The gap in r²SCAN is typically 20 to 30% too narrow, by our tests."], "values": {"refractive_index_at_long_wavelengths": 1.86, "electronic_permittivity": 3.46, "refractive_index_at_589_nm": 1.89, "refractive_index_at_589_nm_by_polarisation": {"at 25° from a": 1.87, "at 26° from c": 1.88, "along b": 1.91}, "birefringence_at_long_wavelengths": 0.045, "birefringence_at_589_nm": 0.047, "abbe_number": 48, "onset_of_direct_absorption_at_1_per_μm_eV": 6.27, "onset_above_band_gap_eV": 0.18, "onset_of_direct_absorption_at_10_per_μm_eV": 6.71, "direct_absorption_at_589_nm_per_μm": 0, "efficiency_of_an_ideal_solar_cell_0.5_μm_thick_by_direct_absorption_percent": 0.0}, "measured": ["Measured: refractive index 1.875 (at 589 nm, greatest principal value).", "Measured: refractive index 1.855 (at 589 nm, middle principal value)."], "structure": {"cell": {"a": 4.28, "b": 10.501, "c": 10.494, "beta": 90.72}, "sites": [["La", "4e", 0.2398, 0.0626, 0.139], ["La", "4e", 0.2447, 0.7081, 0.0787], ["Si", "4e", 0.3325, 0.1359, 0.7004], ["O", "4e", 0.2322, 0.2476, 0.2987], ["O", "4e", 0.2336, 0.5137, 0.2216], ["O", "4e", 0.2471, 0.5973, 0.4821], ["O", "4e", 0.2617, 0.1863, 0.5557], ["O", "4e", 0.2928, 0.6339, 0.7675]], "relaxed_in": "r²SCAN", "starting_structure": "a calculated one from the Alexandria database"}, "ground_state": {"method": "r²SCAN", "program": "dft", "energy_above_hull_meV_per_atom": 66, "magnetic_order": "none"}, "notes_on_the_results": {"notes": ["Every transition is moved up by 1.09 eV, which makes the least direct gap 6.16 eV, as in HSE06. The band gap in HSE06 is 6.08 eV, and without phonons nothing is absorbed between the two.", "The transition across r²SCAN's least direct gap, at Γ, is weak: its Kane energy 2|p|²/m is 0.34 eV, as a mean over polarisations. That is summed over the 3 transitions within about 0.03 eV of the lowest. The first transition at that point whose mean Kane energy is 1 eV or more lies 0.77 eV higher.", "Some polarisation reaches 1 per μm at 6.22 eV, and at 6.44 eV all of them do, a spread of 0.22 eV. The first polarisation lies nearly perpendicular to the bc plane and the last nearly perpendicular to the ab plane, 76° apart.", "Up to 13 eV, the mean ε₂, smoothed, has peaks of 3.5 at 7.5 eV and 5.4 at 10.3 eV.", "The remaining notes are on the crystal's structure and ground state.", "The crystal lies 66 meV per atom above another structure of this formula, one from the Materials Project in space group P2_1/c too but with its atoms arranged differently."]}, "run_times": {"this_property": ["HSE06 single point with band energies (32 atoms, 12 k-points, bands at 6 k-points): 45 s on 16 vCPUs (AMD EPYC).", "r²SCAN single point with independent-particle optics, 2 runs (32 atoms, 40 k-points): 20 s (1 k-point for the optics, 158 empty bands) and 8.9 min (195 empty bands) on 16 vCPUs (AMD EPYC).", "Together these used 2.7 vCPU-hours."]}}